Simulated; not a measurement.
{"formula": "Y2WCrSi2C", "space_group": "Cm", "property": "relaxed structure and formation energy", "method": {"name": "r²SCAN", "program": "dft", "known_error": "On magnetic metals in our tests, it missed measured formation enthalpies by 0.08 eV per atom and volumes by 2% on average. Its competing phases and elements may have used any of our builds. Put on one zero, their energies agreed within 0.13 meV per atom in nine of ten, but about one magnetic run in fifty ended in another state."}, "notes": ["A learned potential took the relaxation's first steps, and DFT finished it. No distortion of lower symmetry was looked for, except any that an order of spins or orbitals brings, so the crystal may be unstable against one.", "The values with spin–orbit coupling rest on a further run, with no atom moved and the spins started along c. All the others leave it out.", "The hull is built from a list of measured and predicted phases of these elements, in the same method. Most of those were relaxed by a learned potential and then loosely by DFT, which in a few left the potential's cell as it was.", "In our tests the cohesive energies of 22 transition metals missed by 0.4 eV per atom on average, and a compound carries its elements' errors in proportion.", "The states at the Fermi level are averaged over about 0.1 eV.", "A label such as Y1 counts that element's sites, in the structure's order.", "Our list of phases has no other structure of this formula, so none was compared.", "r²SCAN puts the magnetic metals Cr, Fe and Co too low in energy beside many of their compounds, so one that has been made can seem unstable, most of all where that element is among its competing phases. In our tests, the formation energies of CoSb, Co₂P, Zr₂Co, HfCo₂, FeGe, FeSi and Cr₃Si lay about 0.1 to 0.2 eV per atom above measured ones, but those of Pt's alloys with Cr or Fe (CrPt₃, FePt, FePt₃ and Fe₃Pt) lay about as far below.", "r²SCAN can give a metal moments that are too large, or that the real one lacks, and can choose the wrong order."], "values": {"formation_energy_eV_per_atom": -0.576, "energy_above_hull_meV_per_atom": 25, "cohesive_energy_eV_per_atom": 5.81, "band_gap_eV": 0.0, "states_at_fermi_level_per_eV_per_atom": 0.27, "unenhanced_sommerfeld_coefficient_mJ_per_K2_per_mol_of_atoms": 0.64, "density_g_per_cm3": 6.79, "volume_Å3_per_atom": 16.84, "magnetic_order": "ferromagnetic", "kind_of_order_is_decided_in_this_method": true, "net_moment_μB_per_formula_unit": 0.67, "formation_energy_with_spin_orbit_eV_per_atom": -0.571, "band_gap_with_spin_orbit_eV": 0.0, "states_at_fermi_level_with_spin_orbit_per_eV_per_atom": 0.27, "dimensions_of_bonding": 3, "is_polar": true, "nearest_neighbours_Å": {"Cr–C": 1.9, "W–C": 2.01, "Cr–Si": 2.46, "Si–Si": 2.49, "Y–C": 2.57}, "neighbours": {"Y1": "2 C at 2.58 Å (95° apart), 5 Si (2 at 3.00, 2 at 3.04 and 1 at 3.05 Å), 2 Cr at 3.23 Å, 3 W (2 at 3.24 and 1 at 3.32 Å) and 1 Y at 3.48 Å", "Y2": "2 C at 2.57 Å (95° apart), 5 Si (1 at 2.96, 2 at 3.00 and 2 at 3.11 Å), 3 W (2 at 3.23 and 1 at 3.60 Å), 3 Cr (2 at 3.24 and 1 at 3.33 Å) and 1 Y at 3.48 Å", "W": "1 C at 2.01 Å, 3 Si (2 at 2.50 and 1 at 2.52 Å), 2 Cr at 2.64 Å and 6 Y at 3.23 to 3.60 Å", "Cr": "1 C at 1.90 Å, 3 Si (2 at 2.46 and 1 at 2.52 Å), 2 W at 2.64 Å and 5 Y (2 at 3.23, 2 at 3.24 and 1 at 3.33 Å)", "Si1": "2 Cr at 2.46 Å, 1 Si at 2.49 Å, 1 W at 2.52 Å and 5 Y (1 at 2.96, 2 at 3.00 and 2 at 3.11 Å)", "Si2": "1 Si at 2.49 Å, 2 W at 2.50 Å, 1 Cr at 2.52 Å and 5 Y (2 at 3.00, 2 at 3.04 and 1 at 3.05 Å)", "C": "1 Cr at 1.90 Å, 1 W at 2.01 Å (Cr–C–W 180°) and 4 Y (2 at 2.57 and 2 at 2.58 Å) [CCrWY₄ octahedron, angles 85 to 95°]"}, "shortest_distances_of_other_pairs_Å": {"W–W": 3.8, "Cr–Cr": 3.8}, "lowest_mixture_of_other_formulas": [{"formula": "Y2Cr2Si2C", "space_group": "C2/m", "share_of_atoms": 0.5, "formation_energy_eV_per_atom": -0.595, "structure_is_from": "Alexandria"}, {"formula": "Y2W2Si2C", "space_group": "C2/m", "share_of_atoms": 0.5, "formation_energy_eV_per_atom": -0.608, "structure_is_from": "Alexandria"}], "energy_above_that_mixture_meV_per_atom": 25}, "structure": {"cell": {"a": 10.81, "b": 3.798, "c": 7.055, "beta": 125.54}, "sites": [["Y", "2a", 0, 0, 0], ["Y", "2a", 0.147, 0, 0.589], ["W", "2a", 0.3669, 0, 0.2154], ["Cr", "2a", 0.7793, 0, 0.373], ["Si", "2a", 0.4322, 0, 0.6212], ["Si", "2a", 0.7043, 0, 0.9614], ["C", "2a", 0.579, 0, 0.2975]], "relaxed_in": "r²SCAN", "before_relaxation": {"source": "a calculated one from the Open Quantum Materials Database", "space_group": "Cm", "cell": {"a": 10.816, "b": 3.791, "c": 7.057, "beta": 125.28}, "sites": [["Y", "2a", 0, 0, 0], ["Y", "2a", 0.1473, 0, 0.5912], ["W", "2a", 0.3667, 0, 0.2157], ["Cr", "2a", 0.7792, 0, 0.3717], ["Si", "2a", 0.431, 0, 0.6219], ["Si", "2a", 0.7027, 0, 0.9598], ["C", "2a", 0.5807, 0, 0.2989]]}}, "notes_on_the_results": {"notes": ["The formation energy is relative to hcp Y (ferromagnetic in r²SCAN, unlike the real metal; the moments lower that metal by about 40 meV per Y atom), bcc W, antiferromagnetic bcc Cr, diamond Si and graphite.", "Its electrons could fill whole bands, but these overlap the next by at least 1.04 eV."]}, "run_times": {"relaxation_and_ground_state": ["The learned potential PET-OMat, first guess at the structure, which DFT may not use (7 atoms): 12 s on 4 vCPUs (AMD EPYC).", "r²SCAN single point, 2 runs (7 atoms): 13 s (100 k-points, spin-polarised) and 16 s (432 k-points, light settings) on 4 vCPUs (AMD EPYC).", "r²SCAN single point, 23 runs: from 10 s (7 atoms, 432 k-points, spin-polarised, light settings) to 1.7 min (28 atoms, 225 k-points, spin-polarised) on 16 vCPUs (AMD EPYC), summing to 9.8 min.", "r²SCAN relaxation, 5 runs: from 14 s (7 atoms, 360 k-points, 6 steps) to 88 s (28 atoms, 96 k-points, spin-polarised, 4 steps) on 16 vCPUs (AMD EPYC), summing to 3.2 min.", "r²SCAN single point with band energies (7 atoms, 900 k-points, bands at 482 k-points, spin-polarised): 32 s on 16 vCPUs (AMD EPYC).", "r²SCAN single point with density of states (7 atoms, 192 k-points, 1,536-point k-mesh for the density of states, spin-polarised): 16 s on 16 vCPUs (AMD EPYC).", "r²SCAN+SOC single point with density of states (7 atoms, 192 k-points, 1,536-point k-mesh for the density of states): 71 s on 16 vCPUs (AMD EPYC).", "Together these used 4.0 vCPU-hours."]}}